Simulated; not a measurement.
{"formula": "KTl2MnBr6", "space_group": "P-1", "property": "effective masses", "method": {"name": "r²SCAN+U+rVV10 without spin–orbit coupling or phonons, as the bare bands' conductivity masses, averaged over each edge's carriers at 300 K", "program": "The DFT code and BoltzTraP2 26.3.1", "known_error": "We have no test on magnets, whose masses depend strongly on the functional and the U."}, "notes": ["A carrier's mass is the harmonic mean over directions.", "The distance to the next band is the least at one k-point, among the states within 0.1 eV of the edge.", "A density-of-states mass is that of one band with both spins which would hold as many carriers.", "The moments are held in their order, which a real crystal may have lost at 300 K. Another order, even of nearly the same energy, can halve or double a heavy mass.", "These masses can depend strongly on the U, and with the same U two codes differed by a quarter in one of our tests. Real carriers in such a crystal may hop as small polarons, which are left out.", "Coordinates of k are in the reciprocal axes of the conventional cell.", "The remaining notes are on the crystal's structure and ground state.", "In our tests on five chlorides and bromides, the gap in r²SCAN with a U was up to 1.5 eV too narrow.", "r²SCAN+U+rVV10 can choose the wrong magnetic order, or give one to a crystal that really has none."], "caution": "Some of these results are doubtful; see the notes after them.", "structure": {"cell": {"a": 7.055, "b": 7.165, "c": 8.434, "alpha": 94.23, "beta": 119.22, "gamma": 112.46}, "sites": [["K", "1a", 0, 0, 0], ["Tl", "2i", 0.5044, 0.2803, 0.7483], ["Mn", "1g", 0, 0.5, 0.5], ["Br", "2i", 0.1074, 0.3689, 0.8221], ["Br", "2i", 0.0341, 0.8236, 0.6634], ["Br", "2i", 0.4507, 0.7025, 0.6314]], "relaxed_in": "r²SCAN+U+rVV10 (U = 1.7 eV on Mn)", "starting_structure": "a calculated one from the Alexandria database"}, "values": {"electron_mass_mₑ": 2.1, "electron_masses_by_direction_mₑ": {"at 3° from a": 0.97, "at 6° from [111]": 3.0, "at 8° from [01−1]": 14}, "electron_density_of_states_mass_mₑ": 2.3, "effective_density_of_conduction_states_at_300_K_per_cm3": 8.5e+19, "conduction_bottom_at": "zone-boundary point k = (−0.5, 0.5, 0.5)", "distance_to_the_next_conduction_band_of_its_spin_eV": 3.56, "distance_to_the_conduction_bottom_of_the_other_spin_eV": 2.86, "hole_mass_mₑ": 2.5, "hole_masses_by_direction_mₑ": {"at 16° from the normal to the bc plane": 1.5, "at 16° from [10−1]": 2.8, "at 14° from [1−11]": 5.7}, "hole_density_of_states_mass_mₑ": 2.2, "effective_density_of_valence_states_at_300_K_per_cm3": 7.9e+19, "valence_top_at": "zone-boundary point k = (0.5, −0.5, 0)", "distance_to_the_next_valence_band_of_its_spin_eV": 0.09, "distance_to_the_valence_top_of_the_other_spin_eV": 0.15}, "ground_state": {"method": "r²SCAN+U+rVV10", "program": "dft", "energy_above_hull_meV_per_atom": 94, "magnetic_order": "ferromagnetic", "kind_of_order_is_decided_in_this_method": false}, "notes_on_the_results": {"notes": ["The gap of these bands, 0.31 eV, is well under HSE06's, 0.93, but HSE06 can overstate the gaps of such compounds, so either may be the nearer.", "The real crystal may be a metal, without these band edges.", "The remaining notes are on the crystal's structure and ground state.", "The crystal's relaxation moved far from the starting structure.", "The magnetic order is undecided, since the lowest states are too close to rank with confidence.", "The gap depends on the order: in r²SCAN+U+rVV10 and on the same k-points, another state, with opposed spins and no net moment, has a gap that is 0.09 eV wider."]}, "run_times": {"this_property": ["r²SCAN+U+rVV10 single point with band energies, 6 runs (10 atoms, 180 k-points, spin-polarised): from 25 s (bands at 92 k-points) to 65 s (bands at 320 k-points) on 16 vCPUs, summing to 4.5 min.", "BoltzTraP2, band interpolation and Boltzmann transport (10 atoms, 6 bands, 623 irreducible k-points): 8 s on 4 vCPUs (AMD EPYC).", "Together these used 72 vCPU-minutes."]}}